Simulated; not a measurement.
{"formula": "La8InAl2", "space_group": "Immm", "property": "orbital make-up of the electronic states", "method": {"name": "r²SCAN, with Löwdin's projections of the states", "program": "our DFT code", "known_error": "In our tests on 61 crystals, our DFT code and VASP agreed within 0.05 eV on a centre and 1 point on a share nine times in ten, but another choice of orbitals often changes a share by 10 to 60% of itself, and typically moves a centre by 0.1 eV, or by 0.3 for an early metal's d and 0.7 for a metal's p."}, "notes": ["Our DFT code projects the states on free atoms' orbitals, made orthogonal by Löwdin's method, and our own script averages over energy, so counts and shares are approximate.", "A shell's centre is the mean energy of the middle 80% of its filled states, over all its element's atoms, and its marks are the means around their 10% and 90% points. Its count includes its share of the bonds, so a formally empty shell has one too.", "Energies are from the Fermi level, and states are counted down to −12 eV, or −17 for La 5d, In 5s, In 5p and Al 3p. A shell may have gaps between its marks, so its centre is a mean and needn't be a level. Weight in a distant band can pull a mark far out, and the centre too.", "Densities of states are of both spins, and are converged to about 5%, except beside narrow peaks and in dips. Those at the Fermi level are averaged over about 0.1 eV, so beside a steep edge they take in its tail.", "The rest of the states lies in shells that aren't named, such as most elements' outer s, or in no orbital, as between the atoms. Most metals' empty p shells aren't projected on, so their neighbours' counts and shares take in part of that weight.", "The d shell of La is wide enough to take in part of the neighbours' states, so its weight in the filled states and at the Fermi level can be too high.", "The f shell of La is empty in the free atom, so its count is mixed in from other states, and its weight in the filled states and at the Fermi level depends much on the projection.", "These states are calculated without spin–orbit coupling, which would split In 5p."], "values": {"filled_shells": {"La 5d": {"electrons_per_atom": 2.3, "centre_eV": -1.21, "lower_mark_eV": -3.6, "upper_mark_eV": -0.2}, "La 4f": {"electrons_per_atom": 0.1, "centre_eV": -0.83, "lower_mark_eV": -2.4, "upper_mark_eV": -0.1}, "In 5s": {"electrons_per_atom": 1.2, "centre_eV": -5.4, "lower_mark_eV": -5.7, "upper_mark_eV": -4.4}, "In 5p": {"electrons_per_atom": 2.1, "centre_eV": -1.46, "lower_mark_eV": -2.2, "upper_mark_eV": -0.5}, "Al 3p": {"electrons_per_atom": 2.0, "centre_eV": -1.43, "lower_mark_eV": -2.2, "upper_mark_eV": -0.5}}, "states_at_the_fermi_level_per_eV_per_atom": 1.02, "mean_states_per_eV_per_atom_in_ranges_from_the_fermi_level": {"−1.5 to 0 eV": 1.06, "−0.3 to 0 eV": 1.03, "0 to 0.3 eV": 1.35, "0 to 1.5 eV": 1.51}, "shares_at_the_fermi_level_percent": {"La 5d": 72, "La 4f": 9, "Al 3p": 7, "In 5p": 4, "the rest": 8}, "states_at_the_fermi_level_per_eV_per_atom_of_its_element": {"La 5d": 1.01, "La 4f": 0.12, "In 5s": 0.027, "In 5p": 0.47, "Al 3p": 0.37}}, "structure": {"cell": {"a": 5.11, "b": 8.814, "c": 15.639}, "sites": [["La", "4g", 0, 0.3319, 0], ["La", "4i", 0, 0, 0.1513], ["La", "8l", 0, 0.2238, 0.3451], ["In", "2b", 0, 0.5, 0.5], ["Al", "4j", 0.5, 0, 0.3053]], "relaxed_in": "r²SCAN", "starting_structure": "a calculated one from the Alexandria database"}, "ground_state": {"method": "r²SCAN", "program": "our DFT code", "energy_above_hull_meV_per_atom": 68, "magnetic_order": "none"}, "notes_on_the_results": {"notes": ["Within 1.5 eV of the Fermi level the density of states, per eV and atom and averaged over about 0.1 eV, is highest (2.05) at the upper end of that range. Within 1.5 eV of the Fermi level it is lowest (0.73) at −0.70 eV."]}, "run_times": {"this_property": ["Our DFT code, r²SCAN single point with density of states (11 atoms, 7×7×7 k-mesh, 14×14×14 k-mesh for the density of states): 90 s on 16 vCPUs (AMD EPYC)."]}}